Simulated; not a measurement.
{"formula": "CoSO4", "space_group": "Pmn2_1", "property": "altermagnetism and spin splitting", "method": {"name": "r²SCAN+U (U = 2.3 eV on Co)", "program": "dft", "known_error": "Its classing of a given order agreed with a second analysis for all 137 antiferromagnets in our tests, so it is as sure as the calculated order and structure."}, "notes": ["These values belong to the calculated collinear order, which may well not be the real one, and another order would have others.", "The remaining notes are on the crystal's structure and ground state.", "In our tests on oxides, the gap in r²SCAN with a U missed measured ones by 0.5 eV on average, and was about as often too wide as too narrow.", "r²SCAN+U can choose the wrong magnetic order, or give one to a crystal that really has none."], "values": {"is_altermagnet": false, "largest_spin_moment_within_a_sphere_μB": 2.63, "best_other_order_less_best_altermagnet_meV_per_magnetic_atom": -3.2}, "measured": ["Measured on CoSO4 (β, Pnma): ordered moment 3.84 μB (for Co, 4.2 K, neutron diffraction).", "Measured on CoSO4 (Pnma): ordered moment 3.22 μB (for Co, 4.2 K, neutron diffraction).", "Measured on CoSO4 (β, Pnma): ordered moment 3.2 μB (powder, for Co, non-collinear antiferromagnetic state, low temperature, neutron diffraction)."], "structure": {"cell": {"a": 5.904, "b": 4.708, "c": 4.676}, "sites": [["Co", "2a", 0, 0.0868, 0], ["S", "2a", 0, 0.6694, 0.4293], ["O", "2a", 0, 0.3736, 0.3403], ["O", "2a", 0, 0.6983, 0.74], ["O", "4b", 0.1989, 0.8238, 0.2995]], "relaxed_in": "r²SCAN+U (U = 2.3 eV on Co)", "starting_structure": "a calculated one from the Open Quantum Materials Database"}, "ground_state": {"method": "r²SCAN+U", "program": "dft", "energy_above_hull_meV_per_atom": 38, "magnetic_order": "antiferromagnetic"}, "notes_on_the_results": {"notes": ["In the calculated order, spins are opposed in half of the Co–Co pairs at 3.85 Å and in none at 4.68 Å. The real crystal's pattern can be another.", "It isn't an altermagnet, since a translation takes one spin's atoms to the other's, which makes the two spins' bands the same at every k-point. Of the orders that were searched, the best altermagnet lies 3.2 meV per Co higher. That compares the best order of each sort on the structure and k-points of the search's rougher runs, and so leaves out what each gains by relaxing.", "The remaining notes are on the crystal's structure and ground state.", "The crystal lies 38 meV per atom above another structure of this formula, one from the Materials Project in space group Cmcm."]}}